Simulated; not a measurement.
{"formula": "MgHf2Au2", "space_group": "P4/mbm", "property": "electric field gradients and quadrupole couplings", "method": {"name": "r²SCAN", "program": "dft", "known_error": "These runs use's own PAW data, which differ from the ground state's."}, "notes": ["The gradients are for atoms at rest. Vzz is the tensor's principal value of largest size. A coupling is the size of eQVzz/h, for the isotope's tabulated quadrupole moment Q (Stone, IAEA, INDC(NDS)-0833, 2021).", "Spin–orbit coupling is left out, which can move the gradients at and beside Hf and Au. In our tests it moved some heavy elements' by next to nothing, and Bi's in Bi₂Se₃ by over half."], "caution": "Some of these results are doubtful; see the notes after them.", "values": {"sites": {"Mg": {"Vzz_1e21_V_per_m2": 0.88, "asymmetry": 0.0, "isotope": "25Mg", "quadrupole_coupling_size_MHz": 4.21, "highest_NQR_line_MHz": 1.26}, "Hf": {"Vzz_1e21_V_per_m2": 17.6, "asymmetry": 0.43, "isotope": "177Hf", "quadrupole_coupling_size_MHz": 1435, "highest_NQR_line_MHz": 302}, "Au": {"Vzz_1e21_V_per_m2": 15.8, "asymmetry": 0.65, "Vzz_axis": "along c", "isotope": "197Au", "quadrupole_coupling_size_MHz": 209, "highest_NQR_line_MHz": 112}}}, "structure": {"cell": {"a": 7.511, "c": 3.551}, "sites": [["Mg", "2a", 0, 0, 0], ["Hf", "4h", 0.1683, 0.6683, 0.5], ["Au", "4g", 0.3673, 0.8673, 0]], "relaxed_in": "r²SCAN", "starting_structure": "a calculated one from the Alexandria database"}, "ground_state": {"method": "r²SCAN", "program": "dft", "energy_above_hull_meV_per_atom": 59, "magnetic_order": "none"}, "notes_on_the_results": {"notes": ["By Löwdin's projections in the DFT code, Au's d orbitals hold 9.48 electrons, and dxy + dx²−y² − (dxz + dyz)/2 − dz² is −0.01, with z along the axis of Vzz. These counts move charge from anions to cations, so they compare only between sites with like neighbours, and to about 0.03 electron. A positive imbalance makes Vzz more positive, but uneven p orbitals, which aren't counted, often outweigh it.", "The gradient at Au is less sure than the known error says. Those of linear gold(I) were 11 to 38% too small, and those of square-planar gold(III) up to 1.9 mm/s off, most of all where the measured one is near zero.", "At Mg and Hf, a coarser mesh of k-points may change the gradient by up to a quarter, or by 0.04 × 10²¹ V/m² where it is small."]}, "run_times": {"this_property": ["r²SCAN single point with electric field gradients (10 atoms, 1,920 k-points): 2.9 min on 4 vCPUs (Intel Xeon).", "r²SCAN single point with electric field gradients on a coarser k-mesh as a check (10 atoms, 864 k-points): 60 s on 4 vCPUs (Intel Xeon).", "r²SCAN single point (10 atoms, 448 k-points): 67 s on 4 vCPUs (Intel Xeon).", "Together these used 20 vCPU-minutes."]}}